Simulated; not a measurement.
{"material": "amorphous B₄₅Al₃₂P₂₃ oxide", "nominal_atomic_percent": {"Al": 11.72, "B": 16.48, "O": 63.37, "P": 8.42}, "how_its_cells_were_made": "The learned potential PET-MAD-S 1.6 cooled 6 melts of about 98 atoms (starting temperature 3700 to 4200 K) at 100 to 120 K/ps, with its pressure corrected to DFT's, to 45% of their starting temperature, and then to 300 K in a few ps. VASP, in r²SCAN+rVV10 without spin, then relaxed each glass's atoms and volume at 0 K. Springs kept the hot anions from pairing. So fast a quench leaves more disorder than a real glass has, and the composition may really crystallise or unmix.", "cell": "Number 4 of 6. One cell's values scatter about the glass's.", "atoms_in_the_cell": {"Al": 11, "B": 17, "O": 62, "P": 8}, "structure": {"method": "A learned potential's quench, last relaxed in r²SCAN+rVV10 by our DFT code.", "cubic_cell_side_angstrom": 10.611, "positions_angstrom": {"Al": [[4.68, 0.17, 0.53], [5.31, 8.02, 9.19], [9.4, 3.37, 8.25], [0.7, 4.21, 1.83], [2.87, 1.2, 5.77], [1.77, 3.23, 9.4], [0.34, 0.6, 2.75], [7.17, 9.86, 5.1], [9.03, 7.36, 3.46], [5.01, 5.1, 4.72], [0.15, 9.15, 7.61]], "B": [[2.96, 4.12, 6.42], [4.3, 2.94, 10.36], [7.09, 7.8, 7.06], [7.02, 1.26, 2.1], [0.59, 7.34, 5.21], [1.09, 3.55, 6.8], [8.87, 0.74, 7.06], [0.93, 9.9, 5.12], [0.36, 8.85, 0.6], [3.39, 6.47, 0.14], [8.71, 7.94, 10.58], [7.94, 4.77, 4.43], [1.25, 8.45, 3.04], [1.17, 5.74, 0.23], [6.86, 9.76, 0.24], [8.22, 6.13, 0.98], [8.61, 10.14, 2.95]], "O": [[8.2, 7.05, 6.59], [1.14, 8.61, 1.68], [2.12, 6.55, 10.24], [5.81, 1.74, 2.8], [4.74, 1.69, 10.33], [6.57, 8.64, 6.16], [0.42, 8.78, 5.79], [4.42, 6.83, 4.68], [4.18, 4.46, 6.08], [10.15, 7.54, 8.08], [8.21, 0.31, 5.94], [6.65, 4.7, 4.75], [4.25, 8.58, 7.94], [0.97, 4.43, 10.39], [9.33, 5.11, 7.75], [10.06, 8.0, 0.1], [3.51, 5.86, 1.43], [8.33, 9.05, 3.8], [1.9, 9.23, 7.84], [3.68, 0.25, 7.04], [9.97, 3.08, 1.45], [0.42, 4.25, 3.59], [1.04, 9.83, 3.74], [0.25, 7.55, 3.77], [10.41, 6.4, 5.9], [2.65, 8.09, 3.38], [1.85, 4.77, 6.87], [8.74, 3.36, 9.9], [1.33, 0.38, 5.74], [3.31, 8.91, 5.65], [3.46, 3.53, 9.47], [4.32, 4.44, 3.25], [0.59, 3.16, 8.08], [2.4, 3.64, 1.88], [1.97, 6.88, 5.38], [4.5, 6.91, 10.19], [8.69, 3.52, 4.36], [8.32, 7.09, 1.92], [7.6, 2.37, 1.33], [8.61, 5.89, 4.19], [5.64, 9.43, 10.26], [8.2, 6.65, 10.33], [9.67, 10.21, 2.13], [8.01, 9.12, 0.03], [3.07, 10.26, 10.56], [0.64, 9.95, 10.38], [2.42, 2.77, 6.36], [6.69, 7.56, 8.31], [4.24, 10.54, 2.26], [8.11, 4.77, 1.28], [8.7, 2.02, 7.5], [1.56, 1.54, 9.8], [1.53, 0.89, 1.55], [6.6, 0.23, 1.06], [7.81, 0.61, 3.1], [3.79, 1.35, 4.29], [5.64, 10.31, 4.34], [4.7, 3.72, 0.89], [9.72, 10.47, 7.73], [0.02, 3.37, 5.86], [10.48, 1.83, 3.88], [0.58, 5.92, 1.43]], "P": [[8.61, 3.36, 0.8], [4.87, 0.66, 3.44], [3.15, 7.62, 4.75], [3.27, 9.41, 7.21], [9.52, 6.49, 7.16], [3.73, 4.4, 1.88], [10.21, 3.26, 4.39], [1.76, 0.38, 0.12]]}}, "density": {"method": "The volume that VASP's r²SCAN+rVV10 gave after the learned potential's quench.", "known_error": "It was 4% from the measured density (root mean square) in 45 oxide glasses and dense films.", "g_per_cm3": 2.39}, "thermal_conductivity": {"method": "Calculated by the harmonic theory of Allen and Feldman, in r²SCAN+rVV10 without spin, by our plane-wave PAW DFT code. That relaxed the cell's atoms again at its volume, to 0.003 eV/Å, and found its force constants by perturbation theory, at 500 eV and Γ. They were interpolated to 4×4×4 wavevectors, with the long-ranged forces of the Born charges. A mode's diffusivity sums its couplings to the others by the heat flux, and we gave that sum's delta function a Gaussian's standard deviation of 1.8 meV, which is four spacings of the lower half of the modes. The modes have Bose–Einstein statistics, and the structure is frozen at every temperature. Anharmonicity, the long free paths of sound waves, any electrons' heat and a film's interfaces are left out.", "known_error": "It usually reads low, and it failed its check on films. For about 55 bulk oxide glasses at room temperature, it gave a median 0.8 of the measured value, and 0.65 to 1.1 for eight in ten. About a quarter of those were measured as diffusivities, which we multiplied by our own heat capacities. For 19 oxide and nitride films the median was 0.8 too, but that range was 0.5 to 1.6, and it predicted the changes between one laboratory's films no better than assuming none. In–Zn and In–Ga–Zn oxides read 0.45 to 0.75, and no oxide of Hf or Zr could be checked. Other temperatures are nearly unchecked, and the cold values can be much lower still, as Si₃N₄'s was at 100 K.", "at_300_k_w_per_m_k": 0.746, "along_x_y_and_z_at_300_k_w_per_m_k": [0.721, 0.794, 0.724], "by_temperature_w_per_m_k": {"100 K": 0.384, "150 K": 0.52, "200 K": 0.617, "250 K": 0.69, "300 K": 0.746, "400 K": 0.827, "500 K": 0.882, "600 K": 0.919}}, "dielectric_response": {"method": "Perturbation theory in r²SCAN+rVV10 by our DFT code, on a shifted 2×2×2 mesh, with the ions' part from the harmonic modes at Γ. One soft mode can dominate that part in a cell.", "known_error": "These weren't themselves checked against measurements. In 356 oxide cells both constants were a median 2% above those of a method in VASP, whose static constant erred by about 25% against measured oxides. That one was 1.6 to 1.8 times too high for five of nine films with much La or Zr, and only 0.4 to 0.6 of the four highest measured constants, those of Nb₂O₅, SrTa₂O₆, LaLuO₃ and a bismuth borate.", "electronic_dielectric_constant": 2.33, "static_dielectric_constant": 4.62, "mean_born_charges_e": {"Al": 2.85, "B": 2.26, "O": -1.58, "P": 3.55}}, "run_times": ["r²SCAN+rVV10 relaxation, perturbation theory with a field and Allen–Feldman sums in our DFT code (98 atoms): 337 s on 16 vCPUs (AMD EPYC)."]}